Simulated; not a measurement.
{"formula": "ZnCoF6", "space_group": "R-3", "property": "a calculation that gave no result", "of": {"calculation": "a slab", "settings": {"faces": 3, "most_electrons": 3000, "hybrid_electrons": 1650, "states": true, "thickness": 12, "hybrid": true}, "face": "(1 0 -1 1)", "cut": "1 of 2"}, "method": {"name": "a slab, for the crystal as relaxed in r²SCAN+U (U = 2.3 eV on Co)", "program": "dft"}, "notes": ["The remaining notes are on the crystal's structure and ground state.", "In our tests on five chlorides and bromides, the gap in r²SCAN with a U was up to 1.5 eV too narrow. We have tested no fluoride, whose gap may be several eV too narrow.", "r²SCAN+U can choose the wrong magnetic order, or give one to a crystal that really has none."], "caution": "Some of these results are doubtful; see the notes after them.", "structure": {"cell": {"a": 4.887, "c": 13.047}, "sites": [["Zn", "3a", 0, 0, 0], ["Co", "3b", 0, 0, 0.5], ["F", "18f", 0.0201, 0.3097, 0.5787]], "relaxed_in": "r²SCAN+U (U = 2.3 eV on Co)", "starting_structure": "a calculated one from the Materials Project"}, "ground_state": {"method": "r²SCAN+U", "program": "dft", "energy_above_hull_meV_per_atom": 0, "magnetic_order": "antiferromagnetic"}, "notes_on_the_results": {"notes": ["Those differ slightly, which adds to the error of any difference between the runs, and can by itself fail a check.", "The slab of (1 0 -1 1) gave no values. A run needed more time or memory than it was given."]}, "run_times": {"this_calculation": ["The learned potential PET-OMat, first guess at the structure, which DFT may not use (16 atoms): 10 s on 4 vCPUs (AMD EPYC).", "The learned potential PET-OMat, screening and relaxations of candidate slabs, 4 runs: from 88 s (at most 96 atoms, 1 face) to 6.9 min (at most 96 atoms, 11 faces) on 16 vCPUs (AMD EPYC), summing to 14 min.", "r²SCAN+U relaxation in a fixed cell, 9 runs (spin-polarised): from 11 s (16 atoms, 70 k-points, 5 steps) to 12 min (48 atoms, 8 k-points, cell with vacuum, 11 steps) on 16 vCPUs, summing to 29 min.", "r²SCAN+U single point, 3 runs (16 atoms, spin-polarised): from 29 s (70 k-points) to 39 s (90 k-points) on 4 vCPUs (Intel Xeon), summing to 99 s.", "r²SCAN+U single point, 11 runs (spin-polarised): from 14 s (48 atoms, 6 k-points, cell with vacuum) to 5.1 min (96 atoms, 15 k-points, cell with vacuum) on 16 vCPUs, summing to 15 min.", "r²SCAN+U single point with band energies, 3 runs (spin-polarised, cell with vacuum): from 6.1 min (80 atoms, 10 k-points, bands at 22 k-points) to 12 min (96 atoms, 15 k-points, bands at 29 k-points) on 16 vCPUs (Intel Xeon), summing to 25 min.", "r²SCAN+U single point with band energies (16 atoms, 49 k-points, bands at 1 k-point, spin-polarised): 11 s on 4 vCPUs (Intel Xeon).", "HSE06 single point with band energies (16 atoms, 49 k-points, bands at 3 k-points, spin-polarised): 26 s on 16 vCPUs (AMD EPYC).", "HSE06 single point, with its SCF unconverged, 2 runs (6 k-points, spin-polarised, cell with vacuum): 6.7 min (48 atoms) and 8.4 min (64 atoms) on 16 vCPUs.", "HSE06 single point, 2 runs (48 atoms, 6 k-points, spin-polarised, cell with vacuum): 66 to 82 min each on 16 vCPUs (Intel Xeon).", "r²SCAN+U single point, with its SCF unconverged, 2 runs (spin-polarised, cell with vacuum): 15 min (48 atoms, 25 k-points) and 76 min (80 atoms, 15 k-points) on 16 vCPUs (Intel Xeon).", "r²SCAN+U single point, with its SCF unconverged (48 atoms, 144 k-points, spin-polarised, cell with vacuum): 32 min on 32 vCPUs (Intel Xeon).", "r²SCAN+U single point (48 atoms, 25 k-points, spin-polarised, cell with vacuum): 60 min on 16 vCPUs (AMD EPYC).", "r²SCAN+U single point (48 atoms, 144 k-points, spin-polarised, cell with vacuum): 3.5 h on 32 vCPUs (Intel Xeon).", "HSE06 single point, unfinished (64 atoms, 6 k-points, spin-polarised, cell with vacuum): 6.7 h on 16 vCPUs (Intel Xeon).", "r²SCAN+U single point, unfinished (80 atoms, 15 k-points, spin-polarised, cell with vacuum): 5.0 h on 32 vCPUs (Intel Xeon).", "Together these used 503 vCPU-hours."]}}